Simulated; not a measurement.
{"series": "A molecule breaks one of a surface atom's bonds (the etchant: F₂; the proton's relay: none; the surface: Si(100)-(2×1), with one H on each dimer atom; the site: 1; the atom's end groups: H; the atom's bonds to the solid: 3; the atom's replaced neighbours: 3 Ge; the kind of bond: one to the solid)", "what_changes": "the bond", "about": "These values are gathered from the members' own records, and the series may have further members that aren't given here. A pair of members is compared in the methods that have both. The methods disagree on it if two put it in opposite orders, each by more than any stated margin, and it's otherwise too close to tell if one is within that margin. Signs are counted likewise. A percentage is null where the mean size is within the margin. Agreement between methods doesn't show that they're right.", "quantities": [{"quantity": "the reaction energy, in eV", "methods_and_checks": ["Plane-wave PAW DFT on slabs in the DFT code, with no zero-point terms. A learned potential proposed the structures, r²SCAN+rVV10 converged them, and any other method is a single point on those. Where 17 saddles from the same search were set against experiments, mostly for small molecules on silicon and metals, r²SCAN+rVV10's energy from the gas was off by 0.38 eV on average (70% of their mean size), and too low in 16. Against seven measured activation energies of eliminations from silanes, halodisilanes and germanes in the gas, r²SCAN+rVV10 with zero-point terms was off by 0.18 eV on average (8%), and missed our mark on the changes between like reactions (0.28 eV off, or about 100% of their mean size). On those molecules ωB97M-V (7%) and CCSD(T) (5%) met our marks. The highest step of one atom's removal didn't predict the measured activation energies of eight whole etches of Si and SiO₂, and missed our mark. Three of those, all by halogens or their atoms, had a stage for which no path to a stable product was found, and the other five were off by 0.8 eV on average (about 80%). RPBE has no dispersion term, so can put a state that dispersion binds, as it does a large adsorbed molecule, far too high. The methods' agreement is therefore also counted without it."], "members": [{"member": "to *Ge (a back bond)", "note": "Its own record lists a doubt. A search for the etchant's first reaction there has a record of its own.", "r²SCAN+rVV10": -6.28, "HSE06-D3(BJ)": -6.04, "rev-vdW-DF2": -5.98, "RPBE": -5.44, "ωB97M-V": -6.34}, {"member": "to *GeH (a dimer bond)", "note": "Its own record lists a doubt. A search for the etchant's first reaction there has a record of its own. It's to the lowest product found. The first search's product gives -7.06 eV in r²SCAN+rVV10.", "r²SCAN+rVV10": -7.2, "HSE06-D3(BJ)": -7.01, "rev-vdW-DF2": -6.86, "RPBE": -6.28, "ωB97M-V": -7.3}], "agreement": {"margin": 0.03, "all methods but RPBE": {"on_each_member's_sign": {"agree": 2, "disagree": 0}, "on_each_pair's_order": {"agree": 1, "disagree": 0}}, "all methods": {"on_each_member's_sign": {"agree": 2, "disagree": 0}, "on_each_pair's_order": {"agree": 1, "disagree": 0}}, "HSE06-D3(BJ) against r²SCAN+rVV10": {"on_each_member's_sign": {"agree": 2, "disagree": 0}, "on_each_pair's_order": {"agree": 1, "disagree": 0}, "mean_difference": 0.215, "mean_absolute_difference_as_percent_of_the_mean_size": 3.2, "mean_absolute_difference_in_changes_between_members_as_percent_of_their_mean_size": 5.4}, "rev-vdW-DF2 against r²SCAN+rVV10": {"on_each_member's_sign": {"agree": 2, "disagree": 0}, "on_each_pair's_order": {"agree": 1, "disagree": 0}, "mean_difference": 0.32, "mean_absolute_difference_as_percent_of_the_mean_size": 4.7, "mean_absolute_difference_in_changes_between_members_as_percent_of_their_mean_size": 4.3}, "ωB97M-V against r²SCAN+rVV10": {"on_each_member's_sign": {"agree": 2, "disagree": 0}, "on_each_pair's_order": {"agree": 1, "disagree": 0}, "mean_difference": -0.08, "mean_absolute_difference_as_percent_of_the_mean_size": 1.2, "mean_absolute_difference_in_changes_between_members_as_percent_of_their_mean_size": 4.3}, "RPBE against r²SCAN+rVV10": {"on_each_member's_sign": {"agree": 2, "disagree": 0}, "on_each_pair's_order": {"agree": 1, "disagree": 0}, "mean_difference": 0.88, "mean_absolute_difference_as_percent_of_the_mean_size": 13.1, "mean_absolute_difference_in_changes_between_members_as_percent_of_their_mean_size": 8.7}}}]}